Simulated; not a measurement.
{"formula": "C4H32Ca3O26P2", "space_group": "P-1", "property": "orbital make-up of the electronic states", "method": {"name": "r²SCAN+rVV10, with Löwdin's projections of the states", "program": "our DFT code", "known_error": "In our tests on 61 crystals, our DFT code and VASP agreed within 0.05 eV on a centre and 1 point on a share nine times in ten, but another choice of orbitals often changes a share by 10 to 60% of itself, and typically moves a centre by 0.1 eV, or by 0.3 for an early metal's d and 0.7 for a metal's p."}, "notes": ["Our DFT code projects the states on free atoms' orbitals, made orthogonal by Löwdin's method, and our own script averages over energy, so counts and shares are approximate.", "A shell's centre is the mean energy of the middle 80% of its filled states, over all its element's atoms, and its marks are the means around their 10% and 90% points. Its count includes its share of the bonds, so a formally empty shell has one too.", "What a shell has below the lowest energy that is counted, as in the 2s bands of N, O and F, is left out, so its count can be short.", "Energies are from the valence-band top, and states are counted down to −12 eV. A shell may have gaps between its marks, so its centre is a mean and needn't be a level. Weight in a distant band can pull a mark far out, and the centre too.", "The shares of the highest filled and the lowest empty state are means over any states that are degenerate with them. Those within 0.3 eV can differ, since a flatter band nearby can outweigh that state.", "The rest of the states lies in shells that aren't named, such as most elements' outer s, or in no orbital, as between the atoms. At the lowest empty state it is so large that the named shells are a poor description. Most metals' empty p shells aren't projected on, so their neighbours' counts and shares take in part of that weight.", "The empty d shell of Ca is projected on for the shares, and not for the counts.", "The d shell of Ca is wide enough to take in part of the neighbours' states, so its weight in the filled states can be too high.", "The remaining notes are on the crystal's structure and ground state.", "In a crystal of molecules, the gap in r²SCAN+rVV10 was typically 35 to 45% narrower than by G₀W₀ in our tests."], "structure": {"cell": {"a": 6.158, "b": 9.174, "c": 11.151, "alpha": 66.75, "beta": 85.94, "gamma": 86.79}, "sites": [["Ca", "1a", 0, 0, 0], ["Ca", "2i", 0.4389, 0.3945, 0.2893], ["H", "2i", 0.04, 0.4994, 0.684], ["H", "2i", 0.0679, 0.8613, 0.7644], ["H", "2i", 0.0544, 0.1577, 0.4148], ["H", "2i", 0.0915, 0.6537, 0.239], ["H", "2i", 0.1114, 0.5362, 0.8506], ["H", "2i", 0.1576, 0.2585, 0.5462], ["H", "2i", 0.2125, 0.6605, 0.5196], ["H", "2i", 0.282, 0.5017, 0.9543], ["H", "2i", 0.2861, 0.4771, 0.5577], ["H", "2i", 0.2934, 0.8917, 0.5419], ["H", "2i", 0.321, 0.8019, 0.9108], ["H", "2i", 0.3984, 0.2347, 0.5858], ["H", "2i", 0.3764, 0.287, 0.8895], ["H", "2i", 0.3987, 0.9738, 0.8288], ["H", "2i", 0.4038, 0.7559, 0.1703], ["H", "2i", 0.4345, 0.95, 0.6275], ["C", "2i", 0.108, 0.1336, 0.2454], ["C", "2i", 0.2122, 0.2364, 0.1141], ["P", "2i", 0.2023, 0.9247, 0.3008], ["O", "2i", 0.0879, 0.8418, 0.4362], ["O", "2i", 0.0915, 0.5399, 0.259], ["O", "2i", 0.1384, 0.859, 0.2025], ["O", "2i", 0.1586, 0.1933, 0.3396], ["O", "2i", 0.1721, 0.2077, 0.0162], ["O", "2i", 0.2377, 0.5807, 0.8698], ["O", "2i", 0.2728, 0.5649, 0.5885], ["O", "2i", 0.2979, 0.3116, 0.5245], ["O", "2i", 0.3081, 0.9095, 0.9067], ["O", "2i", 0.3339, 0.3447, 0.1085], ["O", "2i", 0.3664, 0.8583, 0.6231], ["O", "2i", 0.4489, 0.923, 0.3113], ["O", "2i", 0.4902, 0.33, 0.82]], "relaxed_in": "r²SCAN+rVV10", "starting_structure": "a measured one from the Crystallography Open Database"}, "values": {"filled_shells": {"H 1s": {"electrons_per_atom": 0.4, "centre_eV": -6.66, "lower_mark_eV": -7.9, "upper_mark_eV": -3.4}, "C 2p": {"electrons_per_atom": 2.2, "centre_eV": -5.19, "lower_mark_eV": -8.0, "upper_mark_eV": -0.7}, "P 3p": {"electrons_per_atom": 1.3, "centre_eV": -4.82, "lower_mark_eV": -7.6, "upper_mark_eV": -2.2}, "O 2p": {"electrons_per_atom": 5.0, "centre_eV": -3.28, "lower_mark_eV": -7.3, "upper_mark_eV": -0.9}}, "shares_within_0.3_eV_of_the_valence_band_top_percent": {"O 2p": 73, "C 2p": 17, "H 1s": 2, "P 3p": 2, "Ca 3d": 1, "the rest": 5}, "shares_within_0.3_eV_of_the_conduction_band_bottom_percent": {"C 2p": 44, "O 2p": 29, "H 1s": 9, "Ca 3d": 5, "P 3p": 2, "the rest": 12}, "shares_of_the_highest_filled_state_percent": {"O 2p": 74, "C 2p": 17, "H 1s": 2, "P 3p": 2, "the rest": 5}, "shares_of_the_lowest_empty_state_percent": {"H 1s": 30, "C 2p": 6, "O 2p": 5, "Ca 3d": 3, "P 3p": 1, "the rest": 55}}, "ground_state": {"method": "r²SCAN+rVV10", "program": "our DFT code", "energy_above_hull_meV_per_atom": 59, "magnetic_order": "none"}, "run_times": {"this_property": ["Our DFT code, r²SCAN+rVV10 single point with density of states, 2 runs (67 atoms, 36 k-points, 378-point k-mesh for the density of states): 2.1 to 4.9 min each on 16 vCPUs.", "Of these, the runs added for the analysis of the shells (methods run: r²SCAN+rVV10) used 34 vCPU-minutes.", "Of these, the runs added for the analysis of the band edges (methods run: r²SCAN+rVV10) used 79 vCPU-minutes.", "A calculation may also rest on runs that weren't added for it."]}}